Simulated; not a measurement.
{"formula": "RbHgSbSe3", "space_group": "P2_1/c", "property": "Bader charges", "method": {"name": "r²SCAN+rVV10, with Bader's analysis of the density", "program": "our DFT code", "known_error": "In our tests on over 100 crystals, our DFT code's and VASP's mean charges of an element differed by 0.01 e in the median, and by about 0.3 e at most, in perchlorates, where our DFT code's match a calculation with all the electrons."}, "notes": ["Sites are numbered by element in the order of the structure's list, and are given only where an element's atoms differ by 0.05 e or more.", "A Bader charge is not an oxidation state: in a salt it's usually smaller, and in an alloy it also counts how the atoms share the space.", "Our own script averages the atoms' charges, and gives any maximum of the density on a bond between two like atoms of a non-metal or metalloid to those atoms.", "The values leave out spin–orbit coupling.", "The remaining notes are on the crystal's structure and ground state.", "The gap in r²SCAN+rVV10 is typically 20 to 30% too narrow, by our tests."], "structure": {"cell": {"a": 7.716, "b": 11.276, "c": 8.885, "beta": 106.77}, "sites": [["Rb", "4e", 0.0083, 0.2364, 0.3786], ["Hg", "4e", 0.411, 0.7488, 0.4779], ["Sb", "4e", 0.4367, 0.0014, 0.2334], ["Se", "4e", 0.2241, 0.5504, 0.4558], ["Se", "4e", 0.2233, 0.5519, 0.9044], ["Se", "4e", 0.3647, 0.2295, 0.2165]], "relaxed_in": "r²SCAN+rVV10", "starting_structure": "a measured one from the Crystallography Open Database"}, "values": {"mean_charges_e": {"Rb": 0.82, "Hg": 0.33, "Sb": 1.01, "Se": -0.72}, "charges_of_unlike_sites_e": {"Se1": -0.71, "Se2": -0.75, "Se3": -0.69}, "mean_basin_volumes_Å3": {"Rb": 28.4, "Hg": 25.1, "Sb": 24.7, "Se": 35.6}}, "ground_state": {"method": "r²SCAN+rVV10", "program": "our DFT code", "energy_above_hull_meV_per_atom": 0, "magnetic_order": "none"}, "run_times": {"this_property": ["Our DFT code, r²SCAN+rVV10 single point with Bader charges (24 atoms, 60 k-points): 29 s on 16 vCPUs (AMD EPYC)."]}}